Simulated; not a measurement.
{"formula": "PtAs2", "space_group": "Pa-3", "property": "point defect", "of": {"defect": "As vacancy"}, "method": {"name": "r²SCAN supercell at one k-point, searched from several starting structures in PBEsol, corrected for its size, and set against HSE06's band edges", "program": "VASP 6.6.1, with our DFT code for the band edges and the permittivity, and pydefect 0.10.1 for the correction", "known_error": "This sort of defect wasn't checked systematically, but donors' levels deeper than 0.1 eV were 0.4 eV from measured ones on average, and anion vacancies' 0.6 eV; formation energies were 0.5 eV off for Schottky and Frenkel pairs, nearly all in halides, and a like calculation of neutral oxygen vacancies was 0.8 eV off."}, "caution": "Some of these results are doubtful; see the notes after them.", "values": {"host_band_gap_eV": 0.61, "stable_charges": [0, -1], "further_charges_may_be_stable": true, "transition_levels": [{"charges": "0/-1", "above_valence_band_eV": 0.46, "below_conduction_band_eV": 0.15}], "formation_energy_with_fermi_level_at_valence_band_top_eV": {"+3": 3.3, "0": 2.48, "-1": 2.94}, "formation_energy_with_fermi_level_in_mid_gap_eV": 2.48, "growth_for_these_energies": {"favours_the_defect": "most", "chemical_potentials_from_elements_at_0_K_eV": {"As": -0.89}, "in_equilibrium_with": ["elemental Pt"]}, "opposite_growth": {"chemical_potentials_from_elements_at_0_K_eV": {"As": 0.0}, "in_equilibrium_with": ["elemental As"], "adds_to_formation_energy_eV": 0.89}, "unpaired_electrons": {"0": 1, "-1": 0}, "capture_of_a_carrier": {"charge_before": -1, "captures": "hole", "zero_phonon_line_eV": 0.46, "relaxation_energy_eV": 0.03, "mean_phonon_energy_meV": null, "huang_rhys_factor": null, "classical_barrier_to_nonradiative_capture_eV": null, "emission_peak_if_radiative_eV": 0.43, "emission_width_at_300_K_eV": 0.1}}, "structure": {"cell": {"a": 6.009}, "sites": [["Pt", "4a", 0, 0, 0], ["As", "8c", 0.384, 0.384, 0.384]], "relaxed_in": "r²SCAN", "starting_structure": "a measured one from the Crystallography Open Database"}, "ground_state": {"method": "r²SCAN", "program": "our DFT code", "energy_above_hull_meV_per_atom": 0, "magnetic_order": "none"}, "notes_on_the_results": {"notes": ["Charges from +3 to −1 were calculated, in a supercell of 48 atoms whose images lie 10.4 Å apart. There, at one mean-value k-point, away from Γ, VASP relaxed 16 defect structures with PBEsol, and then, with r²SCAN, the best at each charge that the defect held. A relaxation stops, often at its first step in the second functional, once it is predicted to gain under 4 meV more in the first or 8 meV in the second, and that gain is counted. One that runs out of steps may have up to 50 meV left. The size correction (after Kumagai and Oba) uses a static permittivity of 27.", "Aligned by the mean electrostatic potential, HSE06's valence-band top lies 0.13 eV below r²SCAN's, and its conduction-band bottom 0.13 eV above r²SCAN's, whose gap is 0.35 eV with the supercell's settings. These values leave out spin–orbit coupling, which widens the ground state's gap by 0.02 eV. Unless it is said below, a deep level stays put while those edges move, so its depth changes by that edge's shift.", "No positive state was found to be stable in the gap (though the crossing (+3/0) lies only 0.27 eV inside the valence band).", "At a charge of 0, with one unpaired electron and 35% of the atoms' spin on two Pt and one As, its nearest As (at first 2.42 Å away) moves about 0.4 Å inwards, and its 3 nearest Pt (at first 2.51 Å away) move about 0.05 Å outwards. At a charge of −1, its nearest As (at first 2.42 Å away) moves about 0.35 Å inwards, and its 3 nearest Pt (at first 2.51 Å away) move about 0.05 Å outwards.", "At a charge of −1 the defect can capture a hole from the valence-band top, which frees 0.46 eV. The atoms then move, by 0.9 amu^½ Å in mass-weighted distance, and give 0.03 eV to phonons, so the emission peaks at 0.43 eV. They relax too little within the cell for the phonons' energy to be told from noise, but by a classical estimate the band is 0.10 eV wide at half its height at 300 K. As it came, that energy is 21 meV, for a Huang–Rhys factor of 1.6, which is only for information. The two states' parabolas cross 1.4 eV up, which is the classical barrier to capture without light. Any error in HSE06's gap passes into these energies. With so little relaxation the barrier can't be told from noise either. In our tests in GaN, this method's emission peaks were 0.15 to 0.9 eV too low.", "These further numbers aren't settled. A state at a charge of +1 isn't counted, since a carrier is too loosely held for this method to be trusted on its energy. If it is counted, then by r²SCAN's own states, at +3, +1, 0 and −1, (+1/0) lies 0.02 eV above the valence-band top. A carrier in a wide orbital is counted from its band edge there, and moves with it from r²SCAN to HSE06. The energy of so spread a hole depends on the cell. At its one k-point, the perfect crystal's highest filled level lies 0.31 eV below the valence-band top.", "At a charge of +3, where it isn't stable, the last carriers may be the band's own, which only so small a cell holds near the defect.", "The remaining notes are on the crystal's structure and ground state.", "In r²SCAN, a gap as narrow as this crystal's is often half the real one, or less."]}, "run_times": {"this_property": ["Our DFT code, r²SCAN single point (12 atoms, 54 k-points): 7 s on 4 vCPUs (AMD EPYC).", "Our DFT code, HSE06 single point with band energies (12 atoms, 5×5×5 k-mesh, bands at 3 k-points): 2.0 min on 16 vCPUs (AMD EPYC).", "Our DFT code, r²SCAN single point with band energies (12 atoms, 5×5×5 k-mesh, bands at 4 k-points): 7 s on 4 vCPUs (AMD EPYC).", "Our DFT code, r²SCAN DFPT Γ-point phonons, permittivity and Born charges with their ground state (12 atoms, 5×5×5 k-mesh, further k-points of its own for the field's response): 61 s on 16 vCPUs (Intel Xeon).", "pydefect, finite-size charge corrections, 18 runs: 2 to 3 s each on 4 vCPUs (AMD EPYC), summing to 40 s.", "Its runs, timed or not, include those on the perfect crystal, and any on an element, but not those behind its hull of competing phases."]}}